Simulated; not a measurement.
{"formula": "ZrTi5Co4", "space_group": "P4/mmm", "property": "electric field gradients and quadrupole couplings", "method": {"name": "r²SCAN", "program": "dft", "known_error": "In our tests on 74 crystals, none a known magnet or with a U, 83 quadrupole couplings lay typically 10% from the measured ones, but small ones can be far off, and in four salts with nearly degenerate d orbitals Fe's Mössbauer splittings were mostly 1.6 to 3 times too large."}, "notes": ["The gradients are for atoms at rest. Vzz is the tensor's principal value of largest size. A coupling is the size of eQVzz/h, for the isotope's tabulated quadrupole moment Q (Stone, IAEA, INDC(NDS)-0833, 2021). A site's number counts its element's sites in the structure's order.", "The gradients are those of the magnetic state, whose order, uneven filling of the orbitals or slight distortion can give a site a gradient or an asymmetry that the structure's symmetry forbids. Where it makes a site's atoms differ, the largest is given. An NQR line leaves out the hyperfine field of that order, which would split it.", "The remaining notes are on the crystal's structure and ground state.", "r²SCAN puts the magnetic metals Cr, Fe and Co too low in energy beside many of their compounds, so one that has been made can seem unstable, most of all where that element is among its competing phases.", "r²SCAN can give a metal moments that are too large, or that the real one lacks, and can choose the wrong order."], "caution": "Some of these results are doubtful; see the notes after them.", "structure": {"cell": {"a": 3.006, "c": 16.189}, "sites": [["Zr", "1a", 0, 0, 0], ["Ti", "1d", 0.5, 0.5, 0.5], ["Ti", "2h", 0.5, 0.5, 0.1326], ["Ti", "2h", 0.5, 0.5, 0.3162], ["Co", "2g", 0, 0, 0.2249], ["Co", "2g", 0, 0, 0.4081]], "relaxed_in": "r²SCAN", "starting_structure": "a calculated one from the Alexandria database"}, "values": {"sites": {"Zr": {"Vzz_1e21_V_per_m2": -4.05, "asymmetry": 0.0, "isotope": "91Zr", "quadrupole_coupling_size_MHz": 17.2, "highest_NQR_line_MHz": 5.17}, "Ti1": {"Vzz_1e21_V_per_m2": -0.03}, "Ti2": {"Vzz_1e21_V_per_m2": 1.24, "asymmetry": 0.0, "isotope": "49Ti", "quadrupole_coupling_size_MHz": 7.41, "highest_NQR_line_MHz": 1.59}, "Ti3": {"Vzz_1e21_V_per_m2": 0.22, "asymmetry": 0.0, "isotope": "49Ti", "quadrupole_coupling_size_MHz": 1.33, "highest_NQR_line_MHz": 0.285}, "Co1": {"Vzz_1e21_V_per_m2": -0.84, "asymmetry": 0.0, "Vzz_axis": "along c", "isotope": "59Co", "quadrupole_coupling_size_MHz": 8.55, "highest_NQR_line_MHz": 1.83}, "Co2": {"Vzz_1e21_V_per_m2": -0.46, "asymmetry": 0.0, "Vzz_axis": "along c", "isotope": "59Co", "quadrupole_coupling_size_MHz": 4.66, "highest_NQR_line_MHz": 0.999}}}, "ground_state": {"method": "r²SCAN", "program": "dft", "energy_above_hull_meV_per_atom": 28, "magnetic_order": "ferromagnetic", "kind_of_order_is_decided_in_this_method": false}, "notes_on_the_results": {"notes": ["By Löwdin's projections, Co1's d orbitals hold 7.80 electrons, and dxy + dx²−y² − (dxz + dyz)/2 − dz² is −0.01, with z along the axis of Vzz; Co2's d orbitals hold 7.78 electrons, and dxy + dx²−y² − (dxz + dyz)/2 − dz² is −0.01, with z along the axis of Vzz. These counts move charge from anions to cations, so they compare only between sites with like neighbours, and to about 0.03 electron. A positive imbalance makes Vzz more positive, but uneven p orbitals, which aren't counted, often outweigh it.", "At Zr, Ti1, Ti2 and Ti3, a coarser mesh of k-points may change the gradient by up to a quarter, or by 0.04 × 10²¹ V/m² where it is small.", "At Ti1 the asymmetry comes out as 0.00, and 49Ti's coupling and highest NQR line as 0.153 and 0.033 MHz. Only Vzz is given as a value, and it shows only that the gradient is near zero, since in a metal so small a one may be mostly the k-mesh's noise.", "The remaining notes are on the crystal's structure and ground state.", "The magnetic order is undecided, since the lowest states are too close to rank with confidence."]}, "run_times": {"this_property": ["r²SCAN single point with electric field gradients, 2 runs (10 atoms, spin-polarised): 56 s (1,350 k-points) and 1.7 min (2,700 k-points) on 16 vCPUs (AMD EPYC).", "r²SCAN single point (10 atoms, 576 k-points, spin-polarised): 91 s on 4 vCPUs (AMD EPYC).", "Together these used 48 vCPU-minutes."]}}